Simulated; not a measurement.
{"step": "CCHCH2O* → CCHCHO* + H*", "face": "Pt(111)", "about": "Part of a network of reactions for the thermal atomic layer deposition of Pt on itself. The slab was cut from the crystal at rev-vdW-DF2's lattice (a = 3.954 Å), and is 6.8 Å thick, with its lowest 50% of atoms held. In rev-vdW-DF2's tests of this slab with Cl, CO and an adatom, a finer k-mesh than the energies' moved an energy of adsorption by up to 0.02 eV (1.5%), a wider cell (where the site was the same) by 0.03 eV (1.7%), and more held layers by 0.04 eV (2.7%), where the percentages are of those energies' mean size.", "method": "Plane-wave PAW DFT in our DFT code. rev-vdW-DF2 made the structures and vibrations, from starts that learned potentials proposed, and r²SCAN+rVV10, optB88-vdW and RPBE are single points on those structures. optB88-vdW is close kin to rev-vdW-DF2, so their agreement shows little, and RPBE has no dispersion, so it binds large fragments too weakly. A star marks what is adsorbed. Each fragment is alone in its cell on a clean face, where a film that grows is crowded and rough. Energies are electronic, with no zero-point energy unless they say so. The slab is Pt76, with its lowest 38 atoms held, in a cell of 1.29 nm² by 25 Å, with a dipole correction. Its k-mesh is 2×2 shifted for structures and 3×3 shifted for energies, which are extrapolated from a Gaussian smearing of 0.2 eV. Each energy had a search for lower electronic states. rev-vdW-DF2's also tested for a magnet, and the other methods have spin only where it found one. Wavenumbers are with the slab held still, so by the reduced mass the stretch of a bond to one of its atoms is too low, by up to about half where that atom is much the lighter. Reactants and products are each at their lowest found, and apart, from runs that aren't among those timed here. Atoms count as bonded within 1.22 times the sum of their covalent radii plus 0.1 Å, and hollows of different stacking aren't told apart.", "search": "The learned potential PET-MAD began 18 scans and 40 guesses with the bonds half made, and refined the lowest, which it also tried at 24 other places. Another learned potential climbed from 32 copies of the lowest tops. DFT tried 3 of the lowest paths, and a lower one may exist. Moves between sites and conformers are taken to be faster than the step. One calculator jumped between all these structures, which is the likely cause of any warning on its trajectory's energy.", "known_errors": ["Against 15 barriers of small molecules on Ru, Rh, Ir and NiAl, derived from measurements (three are those of functionals that match molecular beams, one of them RPBE), the mean absolute error was 0.41 eV (46% of the mean size) in rev-vdW-DF2, 0.50 (55%) in r²SCAN+rVV10, 0.35 (39%) in optB88-vdW and 0.16 (18%) in RPBE. On average rev-vdW-DF2 put the 7 from the gas 0.56 eV (77%) too low, the 5 splittings on the surface 0.29 eV (31%) too low and the 3 recombinations 0.28 eV (22%) too high. In rev-vdW-DF2, 29 differences between them of over 0.2 eV (0.87 on average) were 58% off, and 86% had the right sign. So rev-vdW-DF2 missed our pass mark (0.2 eV and 25%, with differences under 50% off and 85% right in sign). RPBE met it. Trends between faces are barely tested. No measured case had a halogen, a precursor or a large ligand, or was on Mo or a silicide.", "A random 162 steps were searched again on PET-MAD alone, about three times as hard and from another seed. In rev-vdW-DF2 its top was over 0.1 eV lower (about 14% of a typical barrier) in 24, and that much higher in 11. Only 10 of the lower ones were converged saddles that lead to the products, and those were at most 0.5 eV lower.", "As a test of the program alone, VASP made r²SCAN+rVV10 single points on the same structures for 1099 steps of smaller fragments without spin. Its barriers differed from our DFT code's by a mean 0.004 eV (0.6% of their mean size), and by at most 0.03."], "outcome": "The top is a saddle that was converged on DFT's forces, with a negative curvature along its mode. DFT relaxations from its two sides gave the structures before and after it. Those could stop at 0.05 eV/Å, so either may be a shelf and no true minimum.", "top_above_the_reactants_eV": {"rev-vdW-DF2": 0.46, "r²SCAN+rVV10": 0.46, "optB88-vdW": 0.5, "RPBE": 0.56, "range": "0.10 eV, 20% of their mean size (0.04 eV without RPBE)"}, "reaction_energy_eV": {"rev-vdW-DF2": -0.59, "r²SCAN+rVV10": -0.69, "optB88-vdW": -0.53, "RPBE": -0.52, "range": "0.17 eV, 29% of their mean size (0.16 eV without RPBE)", "signs": "agree"}, "rates": {"about": "By transition-state theory, at kT/h over the highest in free energy of the top and the two sides, with no tunnelling, diffusion or count of equivalent paths. Where two fragments meet, a constant is per site, and is to be multiplied by both coverages. The adsorbate's atoms vibrate harmonically on a rigid slab, with imaginary modes and those under 50 cm⁻¹ raised to that, which understates the entropy of what is loosely bound.", "°C": [200, 300, 400], "forward": {"rev-vdW-DF2_zero_point_change_to_the_top_eV": -0.16, "rev-vdW-DF2_prefactor_over_the_top_at_300_°C_per_s": "4.3e+12", "log10_rate_constant_per_s": {"rev-vdW-DF2": [9.4, 10.0, 10.5], "r²SCAN+rVV10": [9.4, 10.0, 10.4], "optB88-vdW": [8.9, 9.6, 10.1], "RPBE": [8.3, 9.1, 9.7], "range": [1.1, 0.9, 0.8], "range_without_RPBE": [0.5, 0.4, 0.4]}}, "backward": {"rev-vdW-DF2_zero_point_change_to_the_top_eV": 0.0, "rev-vdW-DF2_prefactor_over_the_top_at_300_°C_per_s": "2.4e+12", "log10_rate_constant_per_s": {"rev-vdW-DF2": [1.3, 3.2, 4.6], "r²SCAN+rVV10": [0.1, 2.3, 3.8], "optB88-vdW": [1.5, 3.4, 4.7], "RPBE": [0.9, 2.9, 4.3], "range": [1.4, 1.1, 0.9], "range_without_RPBE": [1.4, 1.1, 0.9]}}}, "in_rev-vdW-DF2": {"apart": {"CCHCH2O*": "C to 3 Pt; C to 1 Pt; O to 1 Pt", "CCHCHO*": "C to 3 Pt; C to 1 Pt; O to 1 Pt", "H*": "H to 3 Pt"}, "along_the_path": {"before": {"eV_against_the_top_on_the_structures_mesh": -0.46, "parting_C4–H5_Å": 1.11, "bonded": "C to 3 Pt; C to 1 Pt; O to 1 Pt"}, "top": {"eV_against_the_top_on_the_structures_mesh": 0.0, "parting_C4–H5_Å": 1.38, "bonded": "C to 3 Pt; C to 1 Pt; H to 1 Pt; O to 1 Pt"}, "after": {"eV_against_the_top_on_the_structures_mesh": -1.0, "parting_C4–H5_Å": 3.08, "bonded": "C to 3 Pt; C to 1 Pt; H to 1 Pt; O to 1 Pt"}}, "at_the_top": {"bonds_to_the_slab_Å": {"C1–Pt(s)": [1.97, 2.01, 2.11], "C2–Pt(s)": [2.16], "H5–Pt(s)": [1.85], "O7–Pt(s)": [2.05]}, "own_bonds_Å": {"C1–C2": 1.44, "C2–H3": 1.1, "C2–C4": 1.51, "C4–H5": 1.38, "C4–H6": 1.11, "C4–O7": 1.32}, "bader_charge_e": -0.4, "bader_charges_e": {"C1": -0.23, "C2": -0.05, "H3": 0.08, "C4": 0.66, "H5": 0.02, "H6": 0.07, "O7": -0.96}, "work_function_eV": {"clean": 5.95, "with_it": 5.46}, "d_band_centre_of_the_bonded_atoms_when_clean_eV": -2.18, "largest_move_of_a_slab_atom_Å": 0.24, "wavenumbers_cm-1": "982i 184 197 311 375 434 443 472 535 729 830 879 945 1043 1147 1177 1223 1264 1341 2899 3030", "structure_Å": "C1 0.00 0.00 1.15; C2 -0.66 0.96 2.00; H3 -1.51 0.61 2.59; C4 -0.11 2.30 2.42; H5 -0.97 3.18 1.80; H6 -0.34 2.55 3.48; O7 1.10 2.69 2.06; Pt(s) -1.19 1.23 -0.08; Pt(s) 1.67 0.02 0.12; Pt(s) -0.67 -1.64 0.20; Pt(s) -1.34 3.92 0.15; Pt(s) 1.34 2.83 0.03"}}, "run_times": ["a search for a fragment's poses with the learned potential PET-MAD (83 atoms): 543 s on 16 vCPUs (AMD EPYC).", "a search for a step's saddles with the learned potential PET-MAD (83 atoms): 896 s on 16 vCPUs (Intel Xeon).", "rev-vdW-DF2 search for a saddle and its ends in our DFT code, with the learned potential PET-MAD choosing the steps (83 atoms): 1,274 s on 16 vCPUs (Intel Xeon).", "rev-vdW-DF2 relaxation of a slab in our DFT code (76 atoms): 85 s on 16 vCPUs (Intel Xeon).", "rev-vdW-DF2 single point on a slab in our DFT code, with a search for lower electronic states, 3 runs (76 to 83 atoms): 26 to 1,705 s each on 16 vCPUs (AMD EPYC, Intel Xeon).", "r²SCAN+rVV10 single point on a slab in our DFT code, with a search for lower electronic states, 2 runs (76 to 83 atoms): 201 to 499 s each on 16 vCPUs (AMD EPYC, Intel Xeon).", "optB88-vdW single point on a slab in our DFT code, with a search for lower electronic states, 2 runs (76 to 83 atoms): 68 to 106 s each on 16 vCPUs (AMD EPYC).", "RPBE single point on a slab in our DFT code, with a search for lower electronic states, 2 runs (76 to 83 atoms): 88 s each on 16 vCPUs (AMD EPYC, Intel Xeon).", "searches for saddles and their ends with a learned potential, and not DFT (83 atoms): 12 s on one shared H100.", "rev-vdW-DF2 force constants of an adsorbate by finite differences in our DFT code, 2 runs (83 atoms): 474 to 547 s each on 16 vCPUs (AMD EPYC, Intel Xeon)."]}